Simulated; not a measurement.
{"material": "amorphous SiO₂/largely crystalline HfO₂ with an oxide layer of 75% Nb and 25% Al", "family": "dipole layers between amorphous silica and largely crystalline hafnia", "design": {"dopant": "Nb", "codopant": "Al", "share": 25}, "added_cations_1e14_per_cm2": {"Al": 1.81, "Nb": 5.44}, "method": "Learned potentials made this structure. NEP89 quenched the two films, and PET-MAD relaxed them, and then, with every mass set to 25 u, melted the middle of the stack at 5000 K, held it at 3200 K for 4.5 ps, cooled it to 1400 K in 9 ps and then to 100 K, and relaxed it. r²SCAN at 500 eV (PAW, Γ point, dipole correction) then relaxed it for up to 12 steps, towards 0.12 eV/Å. Atoms tagged 0 stayed where the potentials put them, and those tagged 2 moved as one body. The undoped stacks' and crystalline oxides' values were calculated beforehand in the DFT code, with the same PAW files. A threshold shift is the vacuum step of a blank, which is the same stack with a layer of HfO₂, less this stack's.", "check_against_measurements": "This method missed its check: for six elements, differences between mean shifts were 0.32 V off, where 0.25 was allowed and predicting no change gives 0.44. That supports a large change's direction, and not its size. The other quantities are unchecked. Measured with Al alone, in other stacks: +40 mV for each 10¹⁴/cm² (Suarez-Segovia et al., IEEE Electron Device Letters), and +0.12 V for 0.56 nm of its oxide (Zheng et al., IEEE Transactions on Electron Devices, 2022). No measured shift was compared for Nb.", "limits": "There is no silicon channel, gate metal or fixed charge, and the layer was put at the interface by hand. The potentials have no explicit long-range electrostatics. PET-MAD's energies favour large dipoles more than r²SCAN's do, so it probably exaggerates differences between layers. The slab's free faces can set its gap. The melt's height is fixed by an assumed volume for each oxide, which the added thickness mostly repeats.", "note": "This is one small glass. Its step scatters from glass to glass by 0.6 to 1.2 V, depending on the layer, so only the mean of many is a prediction. A state's shares are as the DFT code divides it among the atoms, and another division would give other shares.", "zero_of_the_shifts": "The blank only adds HfO₂ to HfO₂, which should shift nothing, yet its vacuum step lies 0.26 ± 0.05 V from that of the stack with no layer, for an unknown cause. So the zero of these shifts is unsure by about that much, and those from the blank were mostly more negative than the measured ones. This layer's mean shift is negative from the blank and positive from the stack with no layer, so the calculation doesn't show which way it moves a threshold.", "threshold_shift_of_all_cells_V": {"mean": -0.023, "standard_error": 0.067, "cells": 127, "mean_from_the_stack_with_no_layer": 0.238}, "r2SCAN": {"vacuum_step_hafnia_less_silica_eV": -1.962, "slab_gap_eV": 2.966, "highest_filled_state_shares": {"Si": 0.03, "O": 0.96, "Hf": 0.0, "Al": 0.01, "Nb": 0.0}, "lowest_empty_state_shares": {"Si": 0.0, "O": 0.31, "Hf": 0.06, "Al": 0.0, "Nb": 0.63}, "threshold_shift_V": 0.721, "largest_force_left_eV_per_angstrom": 0.054, "dopants": {"Al": {"effective_coordination_number": 3.83, "oxygen_bond_angstrom": 1.757, "share_of_its_oxygens_on_Si": 0.75, "share_of_its_oxygens_on_Hf": 0.25}, "Nb": {"effective_coordination_number": 4.95, "oxygen_bond_angstrom": 1.95, "share_of_its_oxygens_on_Si": 0.21, "share_of_its_oxygens_on_Hf": 0.76}}, "Si_O_Si_bridges": 40, "oxygens_on_one_Si": 16, "O_O_bonds": 0}, "structure_from_the_learned_potentials": {"cell_angstrom": [10.5, 10.5, 29.0], "elements": "Si Si O O O O Si Si O Si Si Si O O Si O O O O O Si Si Si O Si Si O O Si Si O Si O O O O O Si Si O O O O O O O O O O O Si O Si O O O Si O O O Si O O O O O O O O Si Si O O O O O Hf Hf Hf O O O Hf O O O O O Hf O Hf O Hf O O O O Hf O O Hf O Hf Hf Hf O O Hf Hf O Hf O O O O O Hf O O O O O Hf Hf Hf O Hf O Hf O O O O O O Hf O O O O O Hf O Hf O O O Al O O Nb Nb O O O O Nb O O O Nb Nb O O O Nb Al O O O", "tags": "11101110100010000010101010011111000100001110011001001010010111100110010111211111121212222121212112221222111211222212111221212112221111222222112111111111111111111111111111", "positions_angstrom": [[0.921, 3.239, 11.813], [8.188, 0.977, 8.972], [1.821, 5.696, 9.313], [2.651, 1.291, 7.002], [9.362, 8.891, 14.048], [0.005, 10.122, 12.034], [3.562, 8.977, 12.485], [8.625, 1.405, 5.892], [9.166, 6.857, 11.912], [2.862, 2.906, 6.932], [1.826, 6.92, 8.285], [10.411, 3.842, 5.842], [10.172, 9.548, 16.697], [6.499, 3.457, 7.165], [7.624, 4.631, 7.21], [4.256, 3.054, 6.011], [7.015, 5.874, 6.386], [8.949, 10.359, 5.47], [7.879, 9.596, 11.993], [7.37, 8.236, 5.344], [0.132, 0.578, 10.706], [3.783, 0.12, 7.039], [2.739, 4.437, 9.718], [3.461, 9.398, 6.008], [5.446, 6.864, 13.428], [7.291, 8.768, 8.55], [8.755, 1.414, 7.535], [5.511, 5.379, 12.795], [9.288, 5.293, 12.286], [7.548, 3.914, 10.032], [3.787, 1.683, 14.865], [9.094, 10.041, 12.883], [2.096, 7.242, 5.139], [6.136, 8.044, 7.66], [7.091, 1.838, 5.406], [8.952, 0.953, 13.659], [9.135, 4.276, 6.755], [0.604, 6.722, 5.626], [6.324, 7.329, 6.196], [3.176, 3.6, 8.391], [3.406, 0.554, 19.199], [10.436, 2.096, 11.24], [7.778, 2.345, 9.707], [7.843, 4.937, 8.773], [9.776, 2.42, 5.26], [7.371, 7.943, 9.926], [1.643, 8.354, 9.032], [1.421, 3.504, 6.425], [3.222, 7.095, 7.462], [8.421, 4.369, 11.296], [3.409, 7.758, 5.984], [8.639, 8.682, 7.591], [4.948, 4.38, 11.632], [4.869, 7.239, 5.475], [3.166, 9.286, 10.987], [10.0, 7.893, 5.361], [8.78, 8.806, 5.942], [1.5, 0.339, 9.868], [7.026, 10.352, 8.798], [6.034, 3.986, 10.525], [6.06, 4.403, 16.354], [4.412, 3.129, 12.474], [2.0, 3.361, 10.647], [5.224, 0.85, 6.815], [3.758, 9.966, 8.5], [0.288, 4.683, 12.127], [1.517, 2.695, 13.238], [0.204, 5.249, 5.006], [0.657, 6.54, 7.243], [2.532, 9.618, 9.549], [5.748, 2.313, 6.293], [9.393, 0.249, 9.753], [9.094, 2.834, 19.532], [7.162, 4.412, 18.572], [7.915, 2.479, 23.989], [6.827, 0.633, 18.507], [3.197, 4.243, 17.033], [5.266, 4.469, 19.716], [4.918, 7.523, 19.89], [1.473, 0.535, 15.021], [0.729, 7.507, 18.126], [2.665, 5.983, 23.983], [10.181, 7.581, 19.911], [10.357, 2.482, 23.932], [6.39, 6.111, 20.333], [7.917, 5.977, 23.984], [2.658, 9.482, 23.986], [10.311, 7.734, 21.975], [9.062, 7.731, 23.562], [3.605, 8.464, 18.611], [6.475, 9.478, 22.462], [1.227, 2.693, 20.271], [9.062, 0.728, 23.564], [0.906, 6.029, 20.42], [7.588, 4.225, 22.172], [9.915, 2.676, 15.285], [6.188, 2.501, 20.152], [3.809, 0.73, 23.562], [5.061, 0.729, 21.977], [7.59, 0.726, 22.176], [1.763, 9.26, 18.314], [5.062, 7.728, 21.975], [3.809, 7.732, 23.559], [3.811, 4.231, 23.563], [8.311, 9.8, 17.308], [4.73, 9.67, 16.066], [2.851, 6.252, 16.861], [1.225, 5.984, 22.456], [4.288, 7.752, 16.683], [1.103, 4.43, 18.122], [6.475, 5.978, 22.461], [7.589, 7.73, 22.174], [5.061, 4.229, 21.979], [10.312, 0.73, 21.976], [5.941, 9.379, 20.35], [10.358, 5.983, 23.929], [0.666, 9.083, 15.023], [5.874, 7.33, 18.017], [0.224, 7.09, 15.116], [2.339, 7.734, 22.168], [2.34, 0.733, 22.17], [3.686, 3.244, 18.864], [6.474, 2.476, 22.462], [8.576, 6.9, 14.8], [1.222, 9.483, 22.457], [7.405, 0.043, 15.646], [5.304, 0.636, 19.846], [10.353, 9.483, 23.931], [1.226, 2.482, 22.459], [2.664, 2.482, 23.988], [4.759, 4.005, 15.4], [0.969, 0.611, 18.322], [9.095, 5.863, 19.334], [4.469, 7.661, 12.412], [5.1, 9.478, 23.929], [9.062, 4.227, 23.559], [5.106, 2.478, 23.936], [5.108, 5.982, 23.935], [7.91, 9.479, 23.994], [2.34, 4.232, 22.172], [9.228, 5.908, 16.79], [10.468, 4.341, 19.814], [10.312, 4.228, 21.973], [0.777, 5.984, 16.724], [3.876, 5.865, 19.865], [7.838, 7.983, 16.448], [3.853, 5.095, 10.679], [7.797, 7.908, 11.596], [4.409, 10.167, 13.234], [1.666, 4.373, 15.536], [2.137, 1.94, 18.801], [1.181, 2.522, 15.072], [4.846, 7.046, 14.914], [6.606, 2.318, 14.135], [8.839, 5.184, 13.851], [2.381, 8.918, 16.269], [7.785, 6.511, 17.935], [5.063, 4.844, 17.59], [8.75, 1.468, 17.212], [6.999, 7.397, 13.315], [8.014, 1.693, 15.146], [3.483, 10.367, 14.89], [8.485, 8.259, 18.837], [6.965, 5.677, 16.012], [6.933, 3.014, 16.554], [7.684, 2.492, 18.446], [4.913, 2.777, 14.066], [2.27, 2.365, 16.894], [2.363, 8.946, 13.637], [1.004, 9.128, 20.185]]}, "structure_after_r2SCAN": {"cell_angstrom": [10.5, 10.5, 29.0], "elements": "Si Si O O O O Si Si O Si Si Si O O Si O O O O O Si Si Si O Si Si O O Si Si O Si O O O O O Si Si O O O O O O O O O O O Si O Si O O O Si O O O Si O O O O O O O O Si Si O O O O O Hf Hf Hf O O O Hf O O O O O Hf O Hf O Hf O O O O Hf O O Hf O Hf Hf Hf O O Hf Hf O Hf O O O O O Hf O O O O O Hf Hf Hf O Hf O Hf O O O O O O Hf O O O O O Hf O Hf O O O Al O O Nb Nb O O O O Nb O O O Nb Nb O O O Nb Al O O O", "tags": "11101110100010000010101010011111000100001110011001001010010111100110010111211111121212222121212112221222111211222212111221212112221111222222112111111111111111111111111111", "positions_angstrom": [[1.009, 3.205, 11.764], [8.215, 0.958, 8.97], [1.852, 5.702, 9.327], [2.651, 1.291, 7.002], [9.598, 8.871, 14.0], [0.172, 10.088, 11.948], [3.752, 8.977, 12.414], [8.625, 1.405, 5.892], [9.328, 6.865, 11.85], [2.862, 2.906, 6.932], [1.826, 6.92, 8.285], [10.411, 3.842, 5.842], [10.452, 9.553, 16.633], [6.499, 3.457, 7.165], [7.624, 4.631, 7.21], [4.256, 3.054, 6.011], [7.015, 5.874, 6.386], [8.949, 10.359, 5.47], [8.048, 9.601, 12.009], [7.37, 8.236, 5.344], [0.203, 0.574, 10.64], [3.783, 0.12, 7.039], [2.786, 4.449, 9.71], [3.461, 9.398, 6.008], [5.646, 6.86, 13.338], [7.291, 8.768, 8.55], [8.755, 1.414, 7.535], [5.67, 5.378, 12.71], [9.411, 5.294, 12.212], [7.603, 3.899, 10.016], [4.068, 1.673, 14.821], [9.304, 10.021, 12.85], [2.096, 7.242, 5.139], [6.136, 8.044, 7.66], [7.091, 1.838, 5.406], [9.252, 0.937, 13.63], [9.135, 4.276, 6.755], [0.604, 6.722, 5.626], [6.324, 7.329, 6.196], [3.176, 3.6, 8.391], [3.735, 0.531, 19.071], [10.502, 2.082, 11.199], [7.853, 2.329, 9.723], [7.843, 4.937, 8.773], [9.776, 2.42, 5.26], [7.41, 7.956, 9.932], [1.641, 8.35, 9.042], [1.421, 3.504, 6.425], [3.222, 7.095, 7.462], [8.478, 4.394, 11.266], [3.409, 7.758, 5.984], [8.639, 8.682, 7.591], [5.028, 4.377, 11.59], [4.869, 7.239, 5.475], [3.226, 9.255, 10.956], [10.0, 7.893, 5.361], [8.78, 8.806, 5.942], [1.571, 0.357, 9.814], [7.026, 10.352, 8.798], [6.081, 3.94, 10.478], [6.359, 4.415, 16.271], [4.528, 3.139, 12.468], [2.1, 3.329, 10.622], [5.224, 0.85, 6.815], [3.758, 9.966, 8.5], [0.393, 4.658, 12.053], [1.655, 2.668, 13.166], [0.204, 5.249, 5.006], [0.657, 6.54, 7.243], [2.556, 9.601, 9.536], [5.748, 2.313, 6.293], [9.442, 0.226, 9.722], [9.42, 2.849, 19.4], [7.477, 4.423, 18.475], [8.252, 2.465, 23.892], [7.143, 0.611, 18.421], [3.507, 4.246, 16.935], [5.587, 4.45, 19.622], [5.249, 7.514, 19.798], [1.741, 0.538, 14.966], [1.047, 7.505, 18.034], [3.002, 5.97, 23.886], [10.518, 7.556, 19.814], [10.694, 2.468, 23.835], [6.728, 6.105, 20.226], [8.254, 5.964, 23.887], [2.996, 9.469, 23.89], [10.648, 7.721, 21.878], [9.399, 7.717, 23.465], [3.921, 8.44, 18.539], [6.812, 9.465, 22.365], [1.572, 2.689, 20.187], [9.4, 0.714, 23.467], [1.254, 6.017, 20.326], [7.925, 4.212, 22.076], [10.169, 2.698, 15.258], [6.527, 2.481, 20.069], [4.146, 0.716, 23.465], [5.398, 0.715, 21.88], [7.927, 0.713, 22.079], [2.091, 9.26, 18.245], [5.399, 7.714, 21.878], [4.146, 7.718, 23.462], [4.148, 4.217, 23.467], [8.592, 9.783, 17.226], [5.006, 9.654, 15.983], [3.144, 6.243, 16.784], [1.563, 5.97, 22.359], [4.584, 7.741, 16.606], [1.415, 4.422, 18.034], [6.812, 5.964, 22.364], [7.926, 7.716, 22.077], [5.398, 4.215, 21.882], [10.65, 0.716, 21.879], [6.269, 9.375, 20.258], [10.695, 5.969, 23.832], [0.921, 9.073, 14.954], [6.189, 7.328, 17.926], [0.482, 7.079, 15.042], [2.676, 7.72, 22.071], [2.677, 0.719, 22.074], [4.041, 3.209, 18.758], [6.811, 2.462, 22.365], [8.812, 6.903, 14.719], [1.56, 9.47, 22.36], [7.665, 0.048, 15.575], [5.623, 0.624, 19.747], [10.69, 9.47, 23.835], [1.563, 2.468, 22.362], [3.001, 2.469, 23.891], [5.062, 4.0, 15.322], [1.287, 0.608, 18.247], [9.428, 5.838, 19.283], [4.699, 7.69, 12.324], [5.437, 9.465, 23.833], [9.399, 4.213, 23.463], [5.443, 2.465, 23.839], [5.445, 5.969, 23.838], [8.248, 9.465, 23.898], [2.677, 4.218, 22.076], [9.52, 5.886, 16.742], [10.813, 4.336, 19.725], [10.649, 4.214, 21.877], [1.08, 5.974, 16.619], [4.214, 5.85, 19.784], [8.134, 7.979, 16.37], [3.91, 5.099, 10.669], [7.952, 7.926, 11.56], [4.611, 10.177, 13.133], [1.96, 4.371, 15.442], [2.461, 1.934, 18.696], [1.426, 2.518, 15.009], [5.076, 7.021, 14.834], [6.864, 2.308, 14.046], [9.01, 5.176, 13.79], [2.658, 8.91, 16.199], [8.099, 6.488, 17.884], [5.364, 4.864, 17.502], [9.042, 1.456, 17.123], [7.199, 7.384, 13.252], [8.27, 1.696, 15.072], [3.745, 10.361, 14.824], [8.804, 8.229, 18.755], [7.258, 5.691, 15.931], [7.228, 3.022, 16.478], [7.993, 2.487, 18.35], [5.172, 2.769, 14.0], [2.564, 2.373, 16.807], [2.601, 8.926, 13.601], [1.331, 9.116, 20.106]]}, "run_times": ["melt and quench of 2 cells with the learned potential PET-MAD, 64 runs (170 atoms): 2,141 to 6,332 s each on 4 vCPUs (AMD EPYC, Intel Xeon).", "r²SCAN relaxation, 128 runs (170 atoms): 119 to 1,205 s each on 16 vCPUs (AMD EPYC, Intel Xeon).", "HSE06 single point, 4 runs (170 atoms): 407 to 812 s each on 16 vCPUs (AMD EPYC)."]}